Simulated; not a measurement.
{"formula": "LuNiC2", "space_group": "Amm2", "property": "sound speeds, the Debye temperature, and rough estimates of the thermal conductivity", "method": {"name": "Christoffel's equation for sound, starting from the crystal as relaxed in BEEF-vdW", "program": "VASP 6.6.1", "run_in": "BEEF-vdW", "by_quantity": ["Debye temperature, longitudinal speed of sound, transverse speed of sound: BEEF-vdW, from the elastic constants"], "in_general": "The elastic constants, from strained cells in the ground state's own method, give the speeds and the Debye temperature. Cahill's model gives the conductivity of a glass, and Slack's formula a rough one for the crystal, with no scattering calculated and the anharmonicity guessed from Poisson's ratio. In our test on 51 measured crystals, with r²SCAN's elastic constants, Slack's was typically off by a factor of 2.6, either way. The ground state's own program gives the stresses. Our own scripts fit the elastic constants to them, and apply the published formulas."}, "structure": {"cell": {"a": 3.478, "b": 4.502, "c": 6.004}, "sites": [["Lu", "2a", 0, 0, 0], ["Ni", "2b", 0.5, 0, 0.3885], ["C", "4e", 0.5, 0.1524, 0.6992]], "relaxed_in": "BEEF-vdW", "starting_structure": "a calculated one from the Materials Project"}, "values": {"longitudinal_sound_speed_of_a_polycrystal_in_km/s": 5.57, "shear_sound_speed_of_a_polycrystal_in_km/s": 3.23, "Debye_mean_of_the_sound_speeds_in_km/s": 3.55, "highest_sound_speed_in_any_direction_in_km/s": 6.57, "lowest_sound_speed_in_any_direction_in_km/s": 2.94, "acoustic_impedance_of_a_polycrystal_in_MRayl": 50.7, "Debye_temperature_from_the_elastic_constants_in_K": 465, "least_lattice_thermal_conductivity_at_300_K_by_Cahill's_model_in_W/(m_K)": 1.12, "lattice_thermal_conductivity_at_300_K_by_Slack's_formula_in_W/(m_K)": null}, "notes_on_the_results": {"notes": ["Sound, from the elastic constants by VASP's BEEF-vdW: in a polycrystal 5.57 km/s lengthwise and 3.23 in shear, from a bulk modulus of 156 GPa, a shear modulus of 95.2 GPa and a density of 9.10 g/cm³. Its acoustic impedance is 50.7 MRayl.", "The three waves' speeds in km/s are 4.75, 3.01 and 2.94 along a; 6.54, 3.68 and 2.94 along b; 5.90, 3.68 and 3.01 along c. Over all directions they range from 2.94 to 6.57.", "Debye temperature: 465 K, from a mean speed of 3.55 km/s, which is over the single crystal's directions and weights the slowest waves most.", "Cahill's model gives 1.12 W/(m K) at 300 K for the conductivity that its lattice would have as a glass, which is roughly the least that it could have.", "In BEEF-vdW it is a metal, whose electrons carry and scatter heat, so Slack's estimate is left out."]}, "run_times": {"this_calculation": ["The learned potential PET-OMat, finite-difference Hessian to precondition DFT's relaxation, 6 runs (4 atoms): 9 to 12 s each on 4 vCPUs (AMD EPYC), summing to 64 s.", "VASP, BEEF-vdW relaxation in a fixed cell for the elastic constants, 6 runs (4 atoms, 8,400 k-points): from 28 min to 52 min (both of those: 3 steps) on 16 vCPUs, summing to 3.7 h.", "Together these used 59 vCPU-hours."]}}